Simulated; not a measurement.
{"formula": "Cs2Pm2PaSe6", "space_group": "C2/m", "property": "refractive index and optical absorption", "method": {"name": "r²SCAN+rVV10 by independent particles, moved to HSE06's gap, without excitons, local fields, phonons or spin–orbit coupling", "program": "our DFT code", "known_error": "We have no test on magnets or with 4f electrons held in the core, and in our tests on 54 other crystals with direct gaps over 1.2 eV, it missed the refractive index measured below the gap by 3% on average."}, "notes": ["Spin–orbit coupling, which is left out, splits a partly filled f shell, and may change the gap and this spectrum markedly.", "The onsets share the error of HSE06's gap. We have no test on such magnets, and in our tests on four magnetic dioxides of actinides HSE06 missed the measured gap by 0.3 eV on average.", "Coordinates of k are in the reciprocal axes of the conventional cell.", "The remaining notes are on the crystal's structure and ground state.", "Few compounds of Pa have been made, so a missing competing phase is likelier than usual.", "Pm is calculated as trivalent, with its 4f electrons held in the core, so their moment and levels are left out. Its PAW file is pslibrary's, regenerated with an added f projector that was set by agreement with VASP.", "A partly filled 5f shell has several states in r²SCAN, and a calculation can end in one that is up to 0.1 eV per atom above the lowest, with another gap and another ranking of the magnetic orders.", "r²SCAN puts the filled 5f levels of protactinium too high and the empty ones too low, so the real gap may be much wider than r²SCAN's.", "The ground state's values with spin–orbit coupling are our DFT code's without it, plus the changes that VASP finds in r²SCAN, since our DFT code can't add it with our PAW files that hold 4f electrons in the core.", "r²SCAN+rVV10 can choose the wrong magnetic order, or give one to a crystal that really has none."], "caution": "Some of these results are doubtful; see the notes after them.", "values": {"refractive_index_at_long_wavelengths": 2.17, "electronic_permittivity": 4.7, "refractive_index_at_589_nm": 2.39, "refractive_index_at_589_nm_by_polarisation": {"perpendicular to the ab plane": 2.16, "along b": 2.5, "along a": 2.5}, "birefringence_at_long_wavelengths": 0.152, "birefringence_at_589_nm": 0.347, "abbe_number": null, "onset_of_direct_absorption_at_1_per_μm_eV": 2.09, "onset_above_band_gap_eV": 0.06, "onset_of_direct_absorption_at_10_per_μm_eV": 4.26, "direct_absorption_at_589_nm_per_μm": 1.4, "efficiency_of_an_ideal_solar_cell_0.5_μm_thick_by_direct_absorption_percent": 15.4}, "structure": {"cell": {"a": 7.368, "b": 12.738, "c": 8.836, "beta": 106.46}, "sites": [["Cs", "4g", 0, 0.1693, 0], ["Pm", "4h", 0, 0.3335, 0.5], ["Pa", "2c", 0, 0, 0.5], ["Se", "4i", 0.2617, 0, 0.3132], ["Se", "8j", 0.2264, 0.1628, 0.6871]], "relaxed_in": "r²SCAN+rVV10", "starting_structure": "a calculated one from the Alexandria database"}, "ground_state": {"method": "r²SCAN+rVV10", "program": "our DFT code", "energy_above_hull_meV_per_atom": 0, "magnetic_order_without_4f_moments": "ferromagnetic", "kind_of_order_is_decided_in_this_method": false}, "notes_on_the_results": {"notes": ["Every transition is moved up by 1.31 eV, which makes the least direct gap 2.02 eV, as in HSE06. That is also its band gap.", "The transition across r²SCAN+rVV10's least direct gap, at the zone-boundary point k = (0, 1, 0), is weak: its Kane energy 2|p|²/m is 0.03 eV, as a mean over polarisations. The first transition at that point whose mean Kane energy is 1 eV or more lies 2.18 eV higher.", "Some polarisation reaches 1 per μm at 2.06 eV, but from 3.33 to 3.94 eV none does, and only at 4.01 eV do they all. The first polarisation lies at 3° from a and the last at 4° from c, 75° apart. In between, the strongest absorption falls back to 0.14 per μm, at 3.48 eV.", "Up to 9 eV, the mean ε₂, smoothed by 0.1 eV, has peaks of 0.74 at 2.2 eV, 6.6 at 4.6 eV and 8.0 at 7.7 eV.", "Light of 589 nm lies above the direct gap, so the index there is the real part of a complex one, which we haven't tested and which can change fast with the wavelength. The mean index doesn't rise from 656 nm to 486, where it is 2.29 and 2.26, so it has no Abbe number.", "Sunlight (AM1.5G) offers 14.0 mA/cm² above the band gap of 2.02 eV, of which a film 500 nm thick on a mirror, with no reflection at its front, absorbs 9.8. With only the radiative loss of a perfect absorber with that gap, a film's efficiency would be 15.4%. That is as uncertain as the absorption near the edge.", "The shift exceeds the gap that it corrects, so the strength of the absorption near the edge is uncertain. Where that absorption is strong, the index is uncertain too, even at long wavelengths. In a magnet one shift for all transitions is crude, and those within an ion's own shell, which colour many such crystals, are missing. With Pa, spin–orbit coupling could lower the edge by anything from almost nothing to about 1.2 eV, and no value from this spectrum is corrected for that. If p, d or f levels of Pa form a band edge, spin–orbit coupling mixes them, which can brighten a weak or forbidden transition, though not one that parity forbids, and can shrink the spread between polarisations. The 4f electrons of Pm are held in the core, so every transition from or to them is missing, and the real crystal can absorb light below these onsets. r²SCAN+rVV10 misplaces the f levels of Pa, so the transitions from or to them are unreliable.", "A weaker band lies below the main absorption, and the onset at 1 per μm may be either's.", "The remaining notes are on the crystal's structure and ground state.", "The ground state's moments on protactinium are the spins alone, without the orbital moments that spin–orbit coupling brings. The real moments on protactinium, and their order, may be quite different, or they may vanish.", "The magnetic order is undecided, since the lowest states are too close to rank with confidence."]}, "run_times": {"this_property": ["Our DFT code, HSE06 single point with band energies, 2 runs (11 atoms, 3×3×3 k-mesh, bands at 6 k-points, spin-polarised): 8.6 to 11 min each on 16 vCPUs (Intel Xeon).", "Our DFT code, PBEsol+U single point, with its SCF unconverged (11 atoms, 8 k-points, spin-polarised): 87 s on 4 vCPUs (Intel Xeon).", "Our DFT code, PBEsol+U single point, 2 runs (11 atoms, 8 k-points, spin-polarised): 10 s to 1.8 min each on 4 vCPUs.", "Our DFT code, PBEsol+U search for the lowest filling of the orbitals (11 atoms, 8 k-points, spin-polarised, light settings): 63 s on 4 vCPUs (Intel Xeon).", "Our DFT code, r²SCAN+rVV10 single point with independent-particle optics, 2 runs (11 atoms, 100 k-points, spin-polarised): 32 s (1 k-point for the optics, 42 empty bands) and 12 min (90 empty bands, k·p interpolation between the k-points) on 16 vCPUs.", "Together these used 9.0 vCPU-hours."]}}